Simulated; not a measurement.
{"formula": "PdCrO2", "space_group": "R-3m", "property": "relaxed structure and ground state", "method": {"name": "SCAN", "program": "VASP 6.6.1", "in_general": "The crystal is relaxed with density functional theory in VASP, a plane-wave PAW code, using SCAN, a meta-GGA functional, with spin. DFT starts from a learned potential's guess (PET-MAD or PET-OMat) where that lies near the starting structure, and from the starting structure too where the guess goes far. A few collinear magnetic orders are tried wherever a moment survives, and the relaxation keeps the starting symmetry unless such an order lowers it. All this is at 0 K, for perfectly ordered crystals, without zero-point energy, spin–orbit coupling, a Hubbard U or long-range dispersion forces. VASP gives the energies, forces and stresses, and our own optimiser moves the atoms and the cell, with the stress corrected for the finite cutoff.", "caveats": ["The ground state's runs didn't search the filling of the open d or f shell, so a state of lower energy, perhaps with a gap, may have been missed."]}, "structure": {"cell": {"a": 2.915, "c": 18.118}, "sites": [["Pd", "3a", 0, 0, 0], ["Cr", "3b", 0, 0, 0.5], ["O", "6c", 0, 0, 0.1106]], "relaxed_in": "SCAN", "starting_structure": "a calculated one from the Materials Project", "before_relaxation": {"space_group": "R-3m", "cell": {"a": 2.944, "c": 18.058}, "sites": [["Pd", "3a", 0, 0, 0], ["Cr", "3b", 0, 0, 0.5], ["O", "6c", 0, 0, 0.1113]]}}, "values": {"volume_Å3_per_atom": 11.11, "density_g_per_cm3": 7.11, "formation_energy_eV_per_atom": -1.764, "band_gap_eV": 0.0, "magnetic_order": "antiferromagnetic", "net_spin_moment_μB_per_formula_unit": 0.0, "largest_atomic_spin_moment_μB": 2.32}, "notes_on_the_results": {"notes": ["Relaxed PdCrO₂: space group R-3m, 4 atoms in the primitive cell, 11.11 Å³ per atom, 7.11 g/cm³", "Neighbours: Pd has 2 O at 2.00 Å (180° apart) and 6 Pd at 2.92 Å. Cr has 6 O at 1.97 Å [CrO₆ octahedron, angles 84 to 96°]. O has 3 Cr at 1.97 Å and 1 Pd at 2.00 Å. The shortest Cr–Cr distance is 2.92 Å and Pd–Cr 3.46 Å.", "Formation energy: −1.764 eV per atom, from fcc Pd (space group Fm-3m, ferromagnetic in SCAN, unlike the real metal), antiferromagnetic bcc Cr (space group Im-3m) and O₂ molecules.", "Magnetism: antiferromagnetic, with no net moment. Spins are opposed in 2/3 of the Cr–Cr pairs at 2.92 Å. The moments within atomic spheres, whose radii are about 0.4 of each atom's shortest bond and so grow with it, are Cr ±2.32 μB.", "This is the lowest state found from 13 collinear starts. On the structure relaxed from parallel spins, rougher runs with fewer k-points give the states these energies in meV per Cr, by the share of Cr–Cr pairs that are opposed: this order (2/3 at 2.94 Å, 1/3 at 5.09 Å and 2/3 at 6.24 Å), −23; 2/3 at 2.94 Å, 2/3 at 5.09 Å and 1/3 at 6.24 Å, −21; 2/3 at 2.94 Å, 2/3 at 5.09 Å and 2/3 at 6.24 Å, −17.6; 2/3 at 2.94 Å, 1/3 at 5.09 Å and 1/3 at 6.24 Å, −15.3; parallel, 0. With each relaxed and with the full k-points, this state lies 39 meV per Cr below parallel spins. The list leaves out further states, from −13.5 up.", "This order strains the crystal by up to 0.5% and shifts atoms by up to 0.02 Å, which is averaged out in the structure above.", "Band gap (SCAN): none, so it is a metal. Its electrons could fill whole bands, but these overlap the next by at least 0.93 eV. The density of states at the Fermi level, averaged over about 0.1 eV, is 0.12 per eV per atom."]}, "run_times": {"this_calculation": ["VASP, SCAN single point, 11 runs (light settings): from 58 s (4 atoms, 100 k-points, spin-polarised) to 5.7 min (8 atoms, 196 k-points, spin-polarised) on 4 vCPUs (AMD EPYC), summing to 34 min.", "VASP, SCAN single point, 8 runs (spin-polarised): from 5.1 min (16 atoms, 98 k-points, light settings) to 19 min (8 atoms, 1,568 k-points) on 16 vCPUs, summing to 75 min.", "VASP, SCAN single point (16 atoms, 784 k-points, spin-polarised): 36 min on 32 vCPUs (AMD EPYC).", "The learned potential PET-OMat, finite-difference Hessian to precondition DFT's relaxation, 7 runs: from 8 s to 12 s (both of those: 8 atoms) on 4 vCPUs, summing to 69 s.", "VASP, SCAN relaxation, 4 runs (spin-polarised): from 4.2 min (4 atoms, 400 k-points, 4 steps) to 18 min (4 atoms, 2,700 k-points, 3 steps) on 16 vCPUs, summing to 50 min.", "VASP, SCAN relaxation, 3 runs (spin-polarised): from 19 min (16 atoms, 120 k-points, 4 steps) to 99 min (16 atoms, 784 k-points, 3 steps) on 32 vCPUs, summing to 2.3 h.", "VASP, SCAN single point with band energies (16 atoms, 784 k-points, bands at 179 k-points, spin-polarised): 71 min on 32 vCPUs (AMD EPYC).", "Together these used 168 vCPU-hours."]}}